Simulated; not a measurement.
{"material": "K₀.₅Na₀.₅TaO₃/KSbO₃ on KSbO₃(001)", "family": "junctions of perovskite oxides", "design": {"substrate": "KSbO3", "face": "001", "first": "K0.5Na0.5TaO3", "second": "KSbO3"}, "method": "PAW at 520 eV. Each layer is relaxed in r²SCAN as a strained bulk crystal. Its band edges are those of a dielectric-dependent hybrid, which is PBE0 with its share of exact exchange set once to the inverse of the layer's electronic permittivity in r²SCAN. r²SCAN adds the shifts from a finer k-mesh and from spin–orbit coupling. The potentials at the atoms of an r²SCAN superlattice line up the two layers, whose middles are held while the interfaces relax, and the barriers are the mean of its two interfaces'.", "check_against_measurements": {"summary": "The barrier for holes was compared with five measured junctions (Schafranek et al., 2011; Treske et al., 2015; Baniecki et al., 2017; Kim et al., 2019; Hoffmann et al., 2026), which are too few for a verdict. Two of the five are photoemission values that their authors think 0.3 and 0.4 eV too small, and two more junctions were left out since laboratories disagree. Its mean error was 0.58 eV in a value, more than the measured values' mean size of 0.34 eV, and 0.43 eV in a change between two junctions, which beats predicting no change (0.73 eV) only through one of the five. Two barriers calculated as 1.1 eV were measured as 0.16 and 0.30 eV, and one calculated as −0.54 eV as 0.15 eV. HSE06, which hadn't been chosen beforehand, did better on the same five, with 0.37 eV in a value and 0.16 eV in a change. The barrier for electrons did worse than predicting no change, with a mean error of 1.2 eV on six junctions, whose values were derived from valence offsets and gaps, or from tunnelling fits that their authors call underestimates (Kim et al., 2017 and 2019; Cho et al., 2021). Alloys and the gaps are unchecked.", "properties": {"barrier for holes": {"bar": "missed, with too few cases, an error in a change of 0.43 eV, against a bar of 0.35 and 0.73 for predicting no change, and an error in a value of 0.58 eV, against a bar of 0.17", "least_change_taken_as_resolved": "0.75 eV"}}, "failed": {"barrier for electrons": "an error in a change of 0.83 eV, against a bar of 0.13 and 0.27 for predicting no change"}}, "no_result": "A layer has next to no gap in r²SCAN, so it has no permittivity to set the hybrid by.", "run_times": ["r²SCAN relaxation of a strained layer in the DFT code, 4 runs (20 atoms): 31 to 55 s each on 16 vCPUs (AMD EPYC, Intel Xeon).", "r²SCAN bands and permittivity of a strained layer in the DFT code (20 atoms): 89 s on 16 vCPUs (AMD EPYC).", "r²SCAN bands and permittivity of a strained layer in the DFT code, with no result: 6 s on 16 vCPUs (AMD EPYC).", "r²SCAN relaxation of the superlattice (120 atoms): 419 s on 16 vCPUs (Intel Xeon)."]}